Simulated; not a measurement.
{"material": "amorphous SiO₂/largely crystalline HfO₂ with an oxide layer of 75% Ge and 25% Gd", "family": "dipole layers between amorphous silica and largely crystalline hafnia", "design": {"dopant": "Gd", "codopant": "Ge", "share": 75}, "added_cations_1e14_per_cm2": {"Gd": 1.81, "Ge": 5.44}, "method": "Learned potentials made this structure. NEP89 quenched the two films, and PET-MAD relaxed them, and then, with every mass set to 25 u, melted the middle of the stack at 5000 K, held it at 3200 K for 4.5 ps, cooled it to 1400 K in 9 ps and then to 100 K, and relaxed it. r²SCAN in VASP at 420 eV (PAW, Γ point, dipole correction) then relaxed it for up to 12 steps, towards 0.12 eV/Å. Atoms tagged 0 stayed where the potentials put them, and those tagged 2 moved as one body. A threshold shift is the vacuum step of a blank, which is the same stack with a layer of HfO₂, less this stack's. The learned potential is poor for open 4f shells, so it melted Y in place of Gd, and only the DFT relaxation tells the two apart. There Gd is trivalent, with its 4f electrons held in the core, so their levels are left out of the gap. Our DFT code has no PAW file of Eu, Gd or Yb with 4f in the core, so VASP calculated these cells. The undoped ones are our DFT code's.", "check_against_measurements": "This method missed its check: for six elements, differences between mean shifts were 0.32 V off, where 0.25 was allowed and predicting no change gives 0.44. That supports a large change's direction, and not its size. The other quantities are unchecked. Measured with Gd alone, in other stacks: about −0.35 V from a cap of unknown dose, though +0.11 V without the gate's silicon overlayer (Caraveo-Frescas et al., Applied Physics Letters, 2012). No measured shift was compared for Ge.", "limits": "There is no silicon channel, gate metal or fixed charge, and the layer was put at the interface by hand. The potentials have no explicit long-range electrostatics. PET-MAD's energies favour large dipoles more than r²SCAN's do, so it probably exaggerates differences between layers. The slab's free faces can set its gap. The melt's height is fixed by an assumed volume for each oxide, which the added thickness mostly repeats.", "note": "This is one small glass. Its step scatters from glass to glass by 0.6 to 1.2 V, depending on the layer, so only the mean of many is a prediction. A state's shares are of its weight inside VASP's PAW spheres, and another division would give other shares.", "zero_of_the_shifts": "The blank only adds HfO₂ to HfO₂, which should shift nothing, yet its vacuum step lies 0.26 ± 0.05 V from that of the stack with no layer, for an unknown cause. So the zero of these shifts is unsure by about that much, and those from the blank were mostly more negative than the measured ones. This layer's mean shift is negative from the blank and positive from the stack with no layer, so the calculation doesn't show which way it moves a threshold.", "threshold_shift_of_all_cells_V": {"mean": -0.176, "standard_error": 0.08, "cells": 125, "mean_from_the_stack_with_no_layer": 0.092}, "r2SCAN": {"vacuum_step_hafnia_less_silica_eV": -1.908, "slab_gap_eV": 3.601, "highest_filled_state_shares": {"Si": 0.01, "O": 0.92, "Hf": 0.0, "Ge": 0.0, "Gd": 0.06}, "lowest_empty_state_shares": {"Si": 0.0, "O": 0.41, "Hf": 0.21, "Ge": 0.37, "Gd": 0.01}, "threshold_shift_V": 0.946, "largest_force_left_eV_per_angstrom": 0.218, "dopants": {"Gd": {"effective_coordination_number": 5.14, "oxygen_bond_angstrom": 2.278, "share_of_its_oxygens_on_Si": 0.33, "share_of_its_oxygens_on_Hf": 0.67}, "Ge": {"effective_coordination_number": 4.1, "oxygen_bond_angstrom": 1.778, "share_of_its_oxygens_on_Si": 0.22, "share_of_its_oxygens_on_Hf": 0.61}}, "Si_O_Si_bridges": 44, "oxygens_on_one_Si": 8, "O_O_bonds": 0}, "structure_from_the_learned_potentials": {"cell_angstrom": [10.5, 10.5, 29.0], "elements": "Si O Si O O Si Si O Si O O O O Si O Si O O O O Si O Si O O Si Si Si O O O O Si O O Si O O O Si O O O Si O Si O O O O O O O Si Si O O O O O O O Si Si Si O Si O O Si O O Hf Hf Hf Hf Hf O O O Hf Hf O Hf Hf O O O O O O Hf O O O O O O Hf Hf O Hf O O O O O O Hf O O O Hf O Hf O Hf Hf O O O O O Hf O Hf O O O O O Hf Hf O Hf Hf O O O O O O O O Ge Ge O O O O O O O O O Ge Gd Gd O O Ge Ge O Ge O O O", "tags": "11110010100100000000010111100001010100101010001010110011000111111111001122212222211122112112121211111212111212122212112122121212122112212111212211111111111111111111111", "positions_angstrom": [[7.704, 5.03, 8.924], [5.21, 2.624, 11.525], [1.209, 1.101, 11.632], [1.022, 10.134, 12.343], [0.617, 8.298, 5.702], [5.634, 7.336, 8.383], [6.035, 4.044, 11.478], [6.863, 6.361, 8.832], [0.151, 8.866, 11.794], [8.092, 10.269, 7.778], [0.619, 5.64, 5.838], [5.123, 8.142, 9.668], [3.835, 1.949, 5.212], [0.667, 4.243, 6.668], [4.625, 6.351, 7.557], [8.202, 0.136, 6.184], [4.425, 3.103, 7.453], [7.179, 9.641, 5.372], [0.771, 4.534, 8.266], [8.822, 2.155, 8.413], [4.677, 1.736, 8.292], [7.085, 4.202, 10.214], [8.435, 2.931, 7.046], [2.768, 9.258, 9.587], [6.89, 3.984, 12.826], [3.983, 6.343, 12.315], [4.085, 1.513, 11.117], [1.352, 7.004, 6.298], [7.817, 1.752, 6.061], [5.42, 7.312, 5.21], [9.778, 3.491, 6.346], [0.308, 8.771, 10.171], [3.579, 0.453, 5.855], [7.843, 5.989, 14.231], [2.006, 3.444, 6.235], [4.051, 8.959, 10.55], [9.753, 10.49, 5.704], [1.272, 7.04, 7.931], [3.764, 7.855, 11.729], [5.799, 8.831, 5.777], [4.5, 10.424, 11.138], [2.869, 7.014, 5.749], [2.705, 1.678, 11.957], [7.788, 0.97, 8.827], [6.238, 1.427, 8.616], [0.658, 9.84, 6.2], [9.224, 5.685, 9.002], [2.009, 0.063, 5.645], [0.932, 6.033, 10.396], [0.725, 9.852, 7.809], [7.887, 0.422, 10.421], [9.094, 9.096, 12.05], [3.978, 0.544, 7.433], [3.627, 3.347, 6.058], [1.026, 6.0, 12.006], [1.076, 0.772, 10.03], [5.976, 8.555, 7.37], [4.214, 4.76, 5.459], [7.401, 4.099, 7.569], [2.551, 5.619, 12.391], [0.634, 7.494, 12.507], [3.77, 1.894, 9.591], [7.629, 4.409, 14.195], [0.367, 5.946, 8.911], [7.826, 10.125, 11.91], [4.53, 6.538, 13.842], [1.252, 9.797, 9.335], [8.98, 3.48, 14.327], [4.566, 9.791, 5.294], [4.319, 6.324, 5.954], [10.127, 10.451, 15.219], [5.046, 5.374, 11.518], [6.922, 4.486, 22.258], [9.509, 2.732, 23.356], [4.259, 9.735, 23.349], [2.694, 4.612, 18.584], [9.511, 9.732, 23.354], [8.362, 0.986, 23.782], [5.513, 6.233, 21.773], [2.791, 6.235, 21.969], [1.675, 4.486, 22.26], [5.359, 6.344, 19.681], [6.19, 2.955, 17.861], [10.468, 2.732, 19.488], [9.508, 6.231, 23.356], [5.553, 4.488, 23.733], [9.312, 5.706, 17.533], [1.412, 4.518, 20.156], [0.303, 7.988, 23.722], [6.697, 4.363, 20.106], [1.11, 3.405, 17.895], [1.676, 7.986, 22.253], [9.054, 9.709, 17.708], [8.361, 4.486, 23.784], [4.181, 4.56, 19.938], [0.302, 4.481, 23.73], [9.34, 4.505, 19.869], [1.436, 1.057, 19.877], [2.66, 8.066, 18.381], [2.273, 2.769, 16.126], [4.108, 7.994, 19.857], [6.924, 7.98, 22.254], [3.576, 9.887, 18.331], [2.788, 2.738, 21.972], [6.665, 1.134, 19.971], [3.846, 6.318, 18.1], [1.358, 8.027, 20.128], [0.264, 2.728, 21.774], [5.182, 2.734, 19.73], [8.043, 6.231, 21.962], [6.57, 7.995, 20.146], [5.51, 2.744, 21.773], [6.926, 0.985, 22.254], [2.788, 9.736, 21.961], [10.327, 9.547, 19.654], [5.552, 0.987, 23.721], [7.841, 0.895, 18.177], [5.254, 9.707, 19.682], [8.362, 7.978, 23.782], [4.125, 0.994, 20.017], [8.038, 2.737, 21.968], [3.112, 7.989, 23.779], [9.401, 0.853, 19.661], [4.259, 2.737, 23.359], [9.283, 7.855, 19.592], [1.673, 0.985, 22.255], [6.458, 9.806, 18.087], [3.112, 0.984, 23.78], [6.67, 6.076, 18.156], [0.261, 9.736, 21.769], [5.553, 7.986, 23.725], [4.004, 6.498, 15.885], [7.862, 4.44, 18.422], [3.112, 4.489, 23.79], [4.26, 6.236, 23.358], [10.394, 6.239, 19.76], [5.511, 9.731, 21.766], [0.971, 9.299, 17.938], [3.511, 2.675, 18.374], [0.092, 4.892, 12.69], [0.268, 6.231, 21.775], [1.246, 6.332, 18.208], [0.302, 0.98, 23.728], [8.035, 9.733, 21.972], [2.785, 0.974, 18.659], [10.482, 3.311, 13.433], [5.689, 7.449, 16.029], [8.065, 0.658, 13.219], [10.209, 7.67, 16.03], [8.879, 2.712, 18.135], [4.212, 2.05, 15.643], [1.485, 5.168, 15.819], [1.193, 2.715, 14.524], [6.606, 9.158, 12.282], [6.644, 4.031, 15.485], [0.308, 6.107, 16.63], [7.454, 7.992, 17.294], [6.596, 7.704, 13.914], [2.721, 7.85, 16.358], [1.941, 1.08, 17.07], [8.326, 0.146, 14.888], [10.397, 9.352, 16.53], [3.936, 4.412, 16.453], [5.322, 3.203, 16.271], [0.076, 2.166, 12.096], [7.68, 1.142, 16.155], [7.749, 9.012, 15.228]]}, "structure_after_r2SCAN": {"cell_angstrom": [10.5, 10.5, 29.0], "elements": "Si O Si O O Si Si O Si O O O O Si O Si O O O O Si O Si O O Si Si Si O O O O Si O O Si O O O Si O O O Si O Si O O O O O O O Si Si O O O O O O O Si Si Si O Si O O Si O O Hf Hf Hf Hf Hf O O O Hf Hf O Hf Hf O O O O O O Hf O O O O O O Hf Hf O Hf O O O O O O Hf O O O Hf O Hf O Hf Hf O O O O O Hf O Hf O O O O O Hf Hf O Hf Hf O O O O O O O O Ge Ge O O O O O O O O O Ge Gd Gd O O Ge Ge O Ge O O O", "tags": "11110010100100000000010111100001010100101010001010110011000111111111001122212222211122112112121211111212111212122212112122121212122112212111212211111111111111111111111", "positions_angstrom": [[7.731, 5.043, 8.918], [5.286, 2.63, 11.53], [1.298, 1.106, 11.608], [1.127, 10.142, 12.323], [0.617, 8.298, 5.702], [5.634, 7.336, 8.383], [6.06, 4.078, 11.453], [6.863, 6.361, 8.832], [0.174, 8.919, 11.813], [8.092, 10.269, 7.778], [0.619, 5.64, 5.838], [5.148, 8.159, 9.663], [3.835, 1.949, 5.212], [0.667, 4.243, 6.668], [4.625, 6.351, 7.557], [8.202, 0.136, 6.184], [4.425, 3.103, 7.453], [7.179, 9.641, 5.372], [0.771, 4.534, 8.266], [8.822, 2.155, 8.413], [4.677, 1.736, 8.292], [7.138, 4.213, 10.218], [8.435, 2.931, 7.046], [2.768, 9.236, 9.529], [6.859, 4.141, 12.842], [4.05, 6.392, 12.243], [4.136, 1.545, 11.118], [1.352, 7.004, 6.298], [7.817, 1.752, 6.061], [5.42, 7.312, 5.21], [9.778, 3.491, 6.346], [0.276, 8.838, 10.187], [3.579, 0.453, 5.855], [8.204, 6.163, 13.915], [2.006, 3.444, 6.235], [4.048, 8.983, 10.5], [9.753, 10.49, 5.704], [1.272, 7.04, 7.931], [3.726, 7.877, 11.652], [5.799, 8.831, 5.777], [4.488, 10.444, 11.089], [2.869, 7.014, 5.749], [2.766, 1.718, 11.97], [7.788, 0.97, 8.827], [6.238, 1.427, 8.616], [0.658, 9.84, 6.2], [9.249, 5.712, 9.023], [2.009, 0.063, 5.645], [1.069, 6.121, 10.337], [0.725, 9.852, 7.809], [7.979, 0.474, 10.372], [9.135, 9.229, 12.153], [3.978, 0.544, 7.433], [3.627, 3.347, 6.058], [1.106, 6.072, 11.943], [1.165, 0.79, 10.01], [5.976, 8.555, 7.37], [4.214, 4.76, 5.459], [7.401, 4.099, 7.569], [2.604, 5.695, 12.438], [0.635, 7.526, 12.487], [3.797, 1.942, 9.602], [7.843, 4.622, 14.024], [0.397, 5.956, 8.905], [7.881, 10.266, 11.847], [4.748, 6.676, 13.692], [1.261, 9.807, 9.322], [9.077, 3.552, 14.143], [4.566, 9.791, 5.294], [4.319, 6.324, 5.954], [10.245, 10.956, 14.933], [5.024, 5.369, 11.408], [7.141, 5.0, 21.922], [9.729, 3.246, 23.021], [4.478, 10.249, 23.014], [2.904, 5.094, 18.293], [9.731, 10.246, 23.018], [8.582, 1.5, 23.446], [5.732, 6.747, 21.438], [3.01, 6.748, 21.633], [1.895, 4.999, 21.925], [5.556, 6.816, 19.372], [6.417, 3.335, 17.629], [10.669, 3.237, 19.169], [9.728, 6.745, 23.02], [5.772, 5.002, 23.397], [9.522, 6.185, 17.156], [1.623, 5.046, 19.847], [0.522, 8.501, 23.387], [6.926, 4.842, 19.786], [1.337, 3.882, 17.614], [1.895, 8.5, 21.917], [9.295, 10.256, 17.437], [8.58, 4.999, 23.449], [4.396, 5.045, 19.637], [0.521, 4.995, 23.395], [9.557, 5.022, 19.502], [1.646, 1.544, 19.58], [2.872, 8.569, 18.066], [2.523, 3.232, 15.856], [4.34, 8.487, 19.528], [7.144, 8.494, 21.919], [3.796, 10.381, 18.039], [3.008, 3.251, 21.637], [6.888, 1.634, 19.711], [4.027, 6.792, 17.838], [1.569, 8.542, 19.813], [0.483, 3.241, 21.439], [5.392, 3.226, 19.442], [8.262, 6.745, 21.627], [6.79, 8.482, 19.798], [5.729, 3.257, 21.438], [7.145, 1.499, 21.919], [3.008, 10.25, 21.626], [10.552, 10.069, 19.329], [5.771, 1.501, 23.386], [8.035, 1.412, 17.915], [5.448, 10.21, 19.382], [8.582, 8.492, 23.446], [4.346, 1.486, 19.734], [8.257, 3.251, 21.632], [3.331, 8.503, 23.444], [9.623, 1.37, 19.37], [4.478, 3.251, 23.023], [9.511, 8.361, 19.23], [1.892, 1.499, 21.919], [6.672, 10.328, 17.831], [3.331, 1.498, 23.445], [6.869, 6.524, 17.888], [0.48, 10.25, 21.433], [5.772, 8.5, 23.39], [4.207, 6.913, 15.667], [8.078, 4.913, 18.065], [3.331, 5.002, 23.454], [4.48, 6.75, 23.023], [10.608, 6.744, 19.444], [5.731, 10.245, 21.43], [1.2, 9.797, 17.631], [3.725, 3.163, 18.1], [0.116, 4.927, 12.451], [0.487, 6.744, 21.44], [1.45, 6.839, 17.911], [0.522, 1.494, 23.393], [8.254, 10.246, 21.637], [3.006, 1.468, 18.368], [10.578, 3.397, 13.262], [5.908, 7.81, 15.807], [8.052, 0.925, 13.026], [10.511, 8.18, 15.71], [9.108, 3.196, 17.814], [4.443, 2.522, 15.336], [1.818, 5.653, 15.598], [1.381, 3.074, 14.34], [6.634, 9.326, 12.149], [6.972, 4.478, 15.44], [0.558, 6.603, 16.315], [7.699, 8.481, 17.153], [6.894, 7.884, 13.745], [2.972, 8.331, 16.079], [2.159, 1.563, 16.783], [8.424, 0.532, 14.691], [10.614, 9.863, 16.23], [4.204, 4.855, 16.25], [5.559, 3.624, 16.041], [0.135, 2.14, 12.051], [7.769, 1.572, 15.912], [7.961, 9.366, 15.06]]}, "run_times": ["melt and quench of 2 cells with the learned potential PET-MAD, 64 runs (167 atoms): 2,115 to 6,260 s each on 4 vCPUs (AMD EPYC, Intel Xeon).", "r²SCAN relaxation in VASP, 127 runs (167 atoms): 898 to 16,058 s each on 16 vCPUs (AMD EPYC, Intel Xeon).", "HSE06 single point in VASP, 4 runs (167 atoms): 1,691 to 2,529 s each on 16 vCPUs (AMD EPYC).", "r²SCAN relaxation in VASP, with no result as it passed its time limit: 24,004 s on 16 vCPUs (AMD EPYC)."]}